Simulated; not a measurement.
{"formula": "SrMnGe", "space_group": "P4/nmm", "property": "dielectric response", "method": {"name": "PBEsol+U (U = 3.9 eV on Mn) perturbation theory, at 0 K", "program": "dft", "known_error": "In our tests of PBEsol on magnetic insulators, nearly all with a U, the electronic permittivity was typically 17% above the measured one (17 crystals, whose mean errors ran from 5 to 40%), and the static one typically 15% off, mostly too high, and at worst by about 43% (19, many measured at room temperature)."}, "notes": ["The remaining notes are on the crystal's structure and ground state.", "A crystal with this formula and space group has been made, but this one began from another, predicted structure, and needn't have the same arrangement of atoms.", "r²SCAN+rVV10 can choose the wrong magnetic order, or give one to a crystal that really has none."], "caution": "The crystal's structure or ground state is in some doubt; see the notes after the results.", "structure": {"origin_choice": 2, "cell": {"a": 4.378, "c": 7.426}, "sites": [["Sr", "2c", 0.25, 0.25, 0.3306], ["Mn", "2a", 0.75, 0.25, 0], ["Ge", "2c", 0.25, 0.25, 0.7976]], "relaxed_in": "r²SCAN+rVV10", "starting_structure": "a guess, made by putting other elements into a structure that a learned potential had relaxed, and scaling its cell"}, "values": {"static_permittivity": null, "electronic_permittivity": null, "ionic_permittivity": null, "refractive_index": null, "principal_refractive_indices": null, "birefringence": null, "reflectance_below_the_gap": null, "electronic_polarisability_Å3_per_formula_unit": null, "static_permittivity_tensor": null, "electronic_permittivity_tensor": null, "born_charges_e": null, "infrared_active_frequencies_cm-1": null, "permittivity_that_each_adds": null, "other_optical_frequencies_cm-1": null, "highest_polar_longitudinal_frequency_cm-1": null}, "ground_state": {"method": "r²SCAN+rVV10", "program": "dft", "energy_above_hull_meV_per_atom": 0, "magnetic_order": "antiferromagnetic"}, "notes_on_the_results": {"notes": ["No permittivity is given. In r²SCAN+rVV10 the gap is under 0.3 eV, so the crystal was relaxed again in PBEsol+U, with a U of 3.9 eV on Mn. These results are for that crystal, and the structure that is given is the one from which it began. The new cell is 2.6% larger. In PBEsol+U the crystal has no gap, so it screens a steady field completely.", "The remaining notes are on the crystal's structure and ground state.", "The crystal's relaxation moved far from the starting structure.", "The crystal's strongest bonds, judged by their lengths, formed layers before its relaxation, and now form a three-dimensional network.", "Calculated moments can open a gap as narrow as this crystal's in one that is really a metal, as r²SCAN's do in TaSe₂, though a real gap may also be wider."]}, "run_times": {"this_property": ["r²SCAN+U+rVV10 single point, 4 runs (12 atoms, spin-polarised): from 6 s (18 k-points, light settings) to 16 s (32 k-points) on 4 vCPUs, summing to 36 s.", "r²SCAN+U+rVV10 single point (12 atoms, 288 k-points, spin-polarised): 14 s on 16 vCPUs (AMD EPYC).", "r²SCAN+U+rVV10 search for the lowest filling of the orbitals, 2 runs (12 atoms, 16 k-points, spin-polarised, light settings): 9 to 20 s each on 4 vCPUs.", "r²SCAN+U+rVV10 relaxation, 2 runs (12 atoms, spin-polarised): 13 s (144 k-points, 2 steps) and 14 s (64 k-points, 6 steps) on 16 vCPUs (AMD EPYC).", "PBEsol+U single point, 5 runs (12 atoms, spin-polarised): from 4 s (18 k-points, light settings) to 19 s (324 k-points) on 4 vCPUs (AMD EPYC), summing to 42 s.", "PBEsol+U search for the lowest filling of the orbitals, 2 runs (12 atoms, 16 k-points, spin-polarised, light settings): 6 to 14 s each on 4 vCPUs.", "PBEsol+U relaxation (12 atoms, 144 k-points, spin-polarised, 6 steps): 19 s on 16 vCPUs (AMD EPYC).", "PBEsol+U single point with band energies, 3 runs (12 atoms, 324 k-points, spin-polarised): from 10 s (bands at 12 k-points) to 35 s (bands at 102 k-points) on 16 vCPUs (AMD EPYC), summing to 75 s.", "Together these used 44 vCPU-minutes."]}}